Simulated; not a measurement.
{"formula": "Rb2LiPdF6", "space_group": "I4/mmm", "property": "altermagnetism and spin splitting", "method": {"name": "r²SCAN", "program": "dft", "known_error": "Its classing of a given order agreed with a second analysis for all 137 antiferromagnets in our tests, so it is as sure as the calculated order and structure."}, "notes": ["These values belong to the calculated collinear order, which may well not be the real one, and another order would have others.", "The remaining notes are on the crystal's structure and ground state.", "r²SCAN can choose the wrong magnetic order, or give one to a crystal that really has none."], "caution": "The crystal's structure or ground state is in some doubt; see the notes after the results.", "values": {"is_altermagnet": false, "largest_spin_moment_within_a_sphere_μB": 0.61}, "structure": {"cell": {"a": 5.852, "c": 8.336}, "sites": [["Rb", "4d", 0, 0.5, 0.25], ["Li", "2a", 0, 0, 0], ["Pd", "2b", 0, 0, 0.5], ["F", "4e", 0, 0, 0.236], ["F", "8h", 0.262, 0.262, 0]], "relaxed_in": "r²SCAN", "starting_structure": "a calculated one from the Alexandria database"}, "ground_state": {"method": "r²SCAN", "program": "dft", "energy_above_hull_meV_per_atom": 13, "magnetic_order": "antiferromagnetic"}, "notes_on_the_results": {"notes": ["In the calculated order, spins are opposed in all of the Pd–Pd pairs at 5.85 Å and in half at 5.87 Å. The real crystal's pattern can be another.", "It isn't an altermagnet, since a translation takes one spin's atoms to the other's, which makes the two spins' bands the same at every k-point. None of the orders that were searched is one.", "The remaining notes are on the crystal's structure and ground state.", "Without a U, the gap in r²SCAN of a compound with moments on an open d shell can be several times too narrow."]}}